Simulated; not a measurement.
{"series": "Thermal ALD on Cu(111) with SiH(CH3)3", "what_changes": "the metal's precursor", "about": "These values are gathered from the members' own records, and the series may have further members that aren't given here. A pair of members is compared in the methods that have both. The methods disagree on it if two put it in opposite orders, each by more than any stated margin, and it's otherwise too close to tell if one is within that margin. Signs are counted likewise. A percentage is null where the mean size is within the margin. Agreement between methods doesn't show that they're right.", "quantities": [{"quantity": "the lowest temperature at which the film grows, limited or not, in K", "methods_and_checks": ["Our own mean-field simulations of thermal ALD on one face of the film, every 25 °C from 50 to 650 °C, with rate constants from plane-wave DFT: rev-vdW-DF2's structures and vibrations, and each functional's single points. Doses are 10 Pa of the precursor for 2 s and 100 Pa of each co-reactant for 10 s. optB88-vdW is close kin to rev-vdW-DF2, and RPBE has no dispersion, which can give a molecule a false barrier to landing. The model has only the film's own surface and buries free carbon only where a quantity says so, so it can miss the decomposition that ends a real window. It assumes that by-products never return, so that an uphill cycle can run, that a dose of Si or B limits itself, and that just one layer of a compound film can react in a cycle, and mixes freely. It also assumes that H and a co-reactant's own species don't crowd the precursor's, though in DFT's layers they do. Many windows rest on that, so a note gives rev-vdW-DF2's value with shared crowding where it differs. Each cycle has its own list of steps, whose choice can change a carbon-bearing precursor's growth hundreds of times, and decide whether there is any. A full layer can jam, since a step's products need their whole size in it, which can give a false lack of growth. Growth can be very sensitive to those sizes: making one residue 7% smaller cut one cycle's a hundredfold, and giving fragments that differ only in H their own sizes, in place of one, moved some onsets by over 200 K, in several functionals alike. Growth counts as the film's where it's near its composition, the precursor doesn't go on depositing with its residues, and no one foreign solid stays favoured, with over one atom a nm² of its foreign elements on the face, through all the doses (in unlimited growth, the precursor's) of the last cycle, or of most of the last ones where they swing. One usually is after some dose, so a real film may be impure. Growth doesn't count as self-limited where a longer dose of the precursor, or of a co-reactant with Al or Zn, was found to raise the deposit steeply, to several layers. All four functionals put every checked deposition from a halide, a carbonyl or RuO4 too far uphill, by about half of its enthalpy's mean size, so a lack of growth, or etching, may be false even where they agree. This model missed our pass mark against published processes (70% of each outcome right, and temperatures within 50 K, better than guessing their median and 75% in order). So did an earlier version, whose cases guided its changes. It ran at its own doses, on flat faces, and is fitted to no case, but wasn't built blind to any. Growth counted, self-limited or not, at any temperature that the paper tried, unless one foreign solid stayed favoured. The figures are rev-vdW-DF2's. Its new cases are too few for a pass. Of 6 processes that grew the metal, it grew it in 3, but all of those are just old cases with one more dose. In 6 that grew an oxide or a nitride, it grew no metal, but nothing else either. For 7 precursors, its temperatures of decomposition were a mean 219 K from the published ones (42% of the absolute temperature; +162 K with its sign), or 120 K (23%; +40 K) if their carbon can become graphite, against 85 K for guessing their median. Many of the published ones are only upper bounds, and one is disputed. On the old cases, which are no test of the changes, it grew the metal in 19 of the 24 that did (RPBE in 4, and rev-vdW-DF2 in 2 if every adsorbate crowds every other), and wrongly in 3 of the 11 that didn't. It was off by 78 K (16%; +58 K) in 18 lowest reported temperatures of growth, against 47 K for guessing, and by 267 K (50%; +255 K) in 8 of decomposition, or 126 K (24%; +37 K) with graphite, against 86 K. Temperatures outside 50 to 650 °C count as those ends, and without graphite 9 of the 15 precursors didn't decompose below 650 °C. Most of the processes that grew the metal burn the ligands of Ru, Rh or Ir, and none confirms the model's growth from a chloride, or of a silicide or an aluminide. The model also missed our pass mark on published processes for Co, Cu, Ni, Pt, W and four nitrides, with no silicide or aluminide among them. They were listed beforehand, but the model was then changed after runs on closely related cycles, and a few weren't calculated. In rev-vdW-DF2 it grew the metal in 13 of 15 that did (7 if every adsorbate crowds every other, and 4 in RPBE), though two of those were only a Cu precursor's own decomposition. The count stayed at 13 until more of nitrogen's steps were added, which made it 14, but that came after these results had been seen, so the gain is no test. It grew the metal in just 2 of 12 more that had been set aside as poorer tests. It grew a conducting nitride in 2 of 10 that did, and only from 450 °C. Of 28 that gave an oxide, another nitride or nothing, it wrongly grew the conductor in 11 (4 with that crowding), and nothing in 14. With O₂ or O₃ as the only co-reactant, all 12 processes of Co, Cu, Ni and W really gave oxides, but it gave the metal in 7. It was off by a mean 122 K (23% of the absolute temperature; +89 K with its sign) in 11 lowest reported temperatures of growth, most of all on the nitrides, against 79 K for guessing their median. In 11 temperatures of decomposition, many only bounds and none on Cu or Ni, it was off by 264 K (51%; +264 K), or 135 K (26%; +84 K) with graphite, against 66 K. Those figures count as 650 °C the 2 that didn't grow below that, and the 7 that didn't decompose (1 with graphite)."], "members": [{"member": "Cu(P(CH3)3)(acac)", "note": "None up to 923 K in RPBE. Perhaps lower in rev-vdW-DF2, r²SCAN+rVV10 and optB88-vdW. The precursor's carbon has no sink in the model's main runs, so any that stays shuts the face, and limits the growth by assumption. A lack of deposition by the precursor alone, or a window's upper end, is therefore no sign that it's stable. In the other limit, if its carbon can also become graphite with no barrier, which may be too easy, the precursor alone first goes on depositing at 50 °C in rev-vdW-DF2. Only bare C atoms and chains become graphite, so any other fragments can jam the face, and delay that by over 100 K. Growth counts as self-limited at 200 to 225 °C in rev-vdW-DF2; 200 to 225 °C in r²SCAN+rVV10; 250 to 275 and 325 °C in optB88-vdW, though it's unlimited at a lower temperature. Only thresholds tell the two apart, so it may still rise in step with the dose. ", "rev-vdW-DF2": 323.0, "r²SCAN+rVV10": 323.0, "optB88-vdW": 323.0}, {"member": "Cu(acac)2", "note": "None up to 923 K in r²SCAN+rVV10 and RPBE. Perhaps lower in rev-vdW-DF2 and optB88-vdW. With shared crowding, none. As the precursor lands, a ligand already lets go of much of its hold on the metal, so its binding includes that, and its first barriers aren't those of the whole molecule. Whether a search finds such a form is partly chance, and can make similar precursors' binding differ by over 2 eV. The precursor's carbon has no sink in the model's main runs, so any that stays shuts the face, and limits the growth by assumption. A lack of deposition by the precursor alone, or a window's upper end, is therefore no sign that it's stable. In the other limit, if its carbon can also become graphite with no barrier, which may be too easy, the precursor alone first goes on depositing at 450 °C in rev-vdW-DF2. Only bare C atoms and chains become graphite, so any other fragments can jam the face, and delay that by over 100 K. ", "rev-vdW-DF2": 323.0, "optB88-vdW": 323.0}, {"member": "Cu(dmap)2", "note": "None up to 923 K in RPBE. Perhaps lower in rev-vdW-DF2, r²SCAN+rVV10 and optB88-vdW. Its outcome depends on steps whose tops weren't found. Published ALD with this precursor runs at 80 to 175 °C, so any deposition by itself there, and the unlimited growth that follows from it, are probably false. As the precursor lands, a ligand already lets go of much of its hold on the metal, so its binding includes that, and its first barriers aren't those of the whole molecule. Whether a search finds such a form is partly chance, and can make similar precursors' binding differ by over 2 eV. The precursor's carbon has no sink in the model's main runs, so any that stays shuts the face, and limits the growth by assumption. A lack of deposition by the precursor alone, or a window's upper end, is therefore no sign that it's stable. In the other limit, if its carbon can also become graphite with no barrier, which may be too easy, the precursor alone first goes on depositing at 50 °C in rev-vdW-DF2. Only bare C atoms and chains become graphite, so any other fragments can jam the face, and delay that by over 100 K.", "rev-vdW-DF2": 323.0, "r²SCAN+rVV10": 323.0, "optB88-vdW": 323.0}, {"member": "Cu(hfac)(cod)", "note": "None up to 923 K in RPBE. Perhaps lower in rev-vdW-DF2, r²SCAN+rVV10 and optB88-vdW. As the precursor lands, a ligand already lets go of much of its hold on the metal, so its binding includes that, and its first barriers aren't those of the whole molecule. Whether a search finds such a form is partly chance, and can make similar precursors' binding differ by over 2 eV. The precursor's carbon has no sink in the model's main runs, so any that stays shuts the face, and limits the growth by assumption. A lack of deposition by the precursor alone, or a window's upper end, is therefore no sign that it's stable. In the other limit, if its carbon can also become graphite with no barrier, which may be too easy, the precursor alone first goes on depositing at 50 °C in rev-vdW-DF2. Only bare C atoms and chains become graphite, so any other fragments can jam the face, and delay that by over 100 K. Growth counts as self-limited at 150 to 200 °C in rev-vdW-DF2; 150 to 250 °C in r²SCAN+rVV10, though it's unlimited at a lower temperature. Only thresholds tell the two apart, so it may still rise in step with the dose.", "rev-vdW-DF2": 323.0, "r²SCAN+rVV10": 323.0, "optB88-vdW": 323.0}, {"member": "Cu(hfac)(vtms)", "note": "None up to 923 K in RPBE. Perhaps lower in rev-vdW-DF2, r²SCAN+rVV10 and optB88-vdW. With shared crowding, none. At 50 to 100 °C in rev-vdW-DF2; 50 to 75 °C in optB88-vdW the deposit rises in step with the precursor's dose, though the precursor alone deposits almost nothing. That run has only the shared steps, and may crowd the precursor's own O, N or Si differently, so either result may be false. The precursor's carbon has no sink in the model's main runs, so any that stays shuts the face, and limits the growth by assumption. A lack of deposition by the precursor alone, or a window's upper end, is therefore no sign that it's stable. In the other limit, if its carbon can also become graphite with no barrier, which may be too easy, the precursor alone still stops up to 650 °C in rev-vdW-DF2. Other residues, or fragments that don't reach bare C, can still shut the face, so that is no sign of stability either. At 200 °C in rev-vdW-DF2 growth counts as unlimited only because it's over 30 atoms a nm². It may be saturated, since one layer of Si or B can reduce about 40. Growth counts as self-limited at 225 to 250 °C in r²SCAN+rVV10; 200 °C in optB88-vdW, though it's unlimited at a lower temperature. Only thresholds tell the two apart, so it may still rise in step with the dose.", "rev-vdW-DF2": 323.0, "r²SCAN+rVV10": 323.0, "optB88-vdW": 323.0}, {"member": "Cu(hfac)2", "note": "None up to 923 K in RPBE. Perhaps lower in rev-vdW-DF2, r²SCAN+rVV10 and optB88-vdW. With shared crowding, none. As the precursor lands, a ligand already lets go of much of its hold on the metal, so its binding includes that, and its first barriers aren't those of the whole molecule. Whether a search finds such a form is partly chance, and can make similar precursors' binding differ by over 2 eV. The precursor's carbon has no sink in the model's main runs, so any that stays shuts the face, and limits the growth by assumption. A lack of deposition by the precursor alone, or a window's upper end, is therefore no sign that it's stable. In the other limit, if its carbon can also become graphite with no barrier, which may be too easy, the precursor alone still stops up to 650 °C in rev-vdW-DF2. Other residues, or fragments that don't reach bare C, can still shut the face, so that is no sign of stability either.", "rev-vdW-DF2": 323.0, "r²SCAN+rVV10": 323.0, "optB88-vdW": 323.0}, {"member": "[Cu(Me-amd)]2", "note": "None up to 923 K in RPBE. With shared crowding, 398 K. The cycles already deposit from 698 K in RPBE (solid Cu15Si4), and only the favouring of that solid keeps this from counting. How much of it would form wasn't calculated. As the precursor lands, a ligand already lets go of much of its hold on the metal, so its binding includes that, and its first barriers aren't those of the whole molecule. Whether a search finds such a form is partly chance, and can make similar precursors' binding differ by over 2 eV. The precursor's carbon has no sink in the model's main runs, so any that stays shuts the face, and limits the growth by assumption. A lack of deposition by the precursor alone, or a window's upper end, is therefore no sign that it's stable. In the other limit, if its carbon can also become graphite with no barrier, which may be too easy, the precursor alone first goes on depositing at 125 °C in rev-vdW-DF2. Only bare C atoms and chains become graphite, so any other fragments can jam the face, and delay that by over 100 K.", "rev-vdW-DF2": 373.0, "r²SCAN+rVV10": 348.0, "optB88-vdW": 373.0}, {"member": "[Cu(iPr-amd)]2", "note": "None up to 923 K in RPBE. Perhaps lower in rev-vdW-DF2, r²SCAN+rVV10 and optB88-vdW. With shared crowding, 348 K. The cycles already deposit from 923 K in RPBE (solid C), and only the favouring of that solid keeps this from counting. How much of it would form wasn't calculated. As the precursor lands, a ligand already lets go of much of its hold on the metal, so its binding includes that, and its first barriers aren't those of the whole molecule. Whether a search finds such a form is partly chance, and can make similar precursors' binding differ by over 2 eV. The precursor's carbon has no sink in the model's main runs, so any that stays shuts the face, and limits the growth by assumption. A lack of deposition by the precursor alone, or a window's upper end, is therefore no sign that it's stable. In the other limit, if its carbon can also become graphite with no barrier, which may be too easy, the precursor alone first goes on depositing at 50 °C in rev-vdW-DF2. Only bare C atoms and chains become graphite, so any other fragments can jam the face, and delay that by over 100 K.", "rev-vdW-DF2": 323.0, "r²SCAN+rVV10": 323.0, "optB88-vdW": 323.0}, {"member": "[CuCl]3", "note": "Perhaps lower in rev-vdW-DF2 and optB88-vdW. With shared crowding, 648 K. At 225 °C rev-vdW-DF2 favours solid C after SiH(CH3)3, by 1.18 eV an atom. The model keeps such atoms on top, for another dose to remove, so a real film may be less pure, or that solid. For this halide the functionals may err downhill. rev-vdW-DF2's enthalpy of 1/4 [CuCl]4(g) → Cu(s) + 1/2 Cl2(g) at 25 °C is 0.72 eV, 28% under ωB97M-V's 1.00 (which uses the metal's measured sublimation), and optB88-vdW's is near it. So their growth, above all by the precursor alone, may be false or begin too cold. In rev-vdW-DF2 CuCl's dose is over 10,000 times its vapour pressure at 50 °C, so it would probably just condense there. The model doesn't let it, so any growth there may be false. At 400 °C in rev-vdW-DF2; 350 to 400 °C in r²SCAN+rVV10; 400 °C in optB88-vdW growth counts as unlimited only because it's over 30 atoms a nm². It may be saturated, since one layer of Si or B can reduce about 70.", "rev-vdW-DF2": 323.0, "r²SCAN+rVV10": 398.0, "optB88-vdW": 323.0, "RPBE": 773.0}, {"member": "[CuI]3", "note": "With shared crowding, 573 K. The cycles already deposit from 523 K in r²SCAN+rVV10 (solid C), and only the favouring of that solid keeps this from counting. How much of it would form wasn't calculated. At 225 °C rev-vdW-DF2 favours solid C after SiH(CH3)3, by 1.21 eV an atom. The model keeps such atoms on top, for another dose to remove, so a real film may be less pure, or that solid. For this halide the functionals may err downhill. rev-vdW-DF2's enthalpy of 1/4 [CuI]4(g) → Cu(s) + 1/2 I2(g) at 25 °C is 0.16 eV, 62% under ωB97M-V's 0.42 (which uses the metal's measured sublimation), and optB88-vdW's is near it. So their growth, above all by the precursor alone, may be false or begin too cold. In rev-vdW-DF2 CuI's dose is over 10,000 times its vapour pressure at 50 to 175 °C, so it would probably just condense there. The model doesn't let it, so any growth there may be false.", "rev-vdW-DF2": 373.0, "r²SCAN+rVV10": 923.0, "optB88-vdW": 348.0, "RPBE": 548.0}], "agreement": {"margin": 25.0, "all methods but RPBE": {"on_each_member's_sign": {"agree": 10, "disagree": 0}, "on_each_pair's_order": {"agree": 1, "disagree": 1, "too_close_to_tell": 43}}, "all methods": {"on_each_member's_sign": {"agree": 10, "disagree": 0}, "on_each_pair's_order": {"agree": 1, "disagree": 2, "too_close_to_tell": 42}}, "optB88-vdW against rev-vdW-DF2": {"on_each_member's_sign": {"agree": 10, "disagree": 0}, "on_each_pair's_order": {"agree": 8, "disagree": 0, "too_close_to_tell": 37}, "mean_difference": -2.5, "mean_absolute_difference_as_percent_of_the_mean_size": 0.8, "mean_absolute_difference_in_changes_between_members_as_percent_of_their_mean_size": null}, "r²SCAN+rVV10 against rev-vdW-DF2": {"on_each_member's_sign": {"agree": 9, "disagree": 0}, "on_each_pair's_order": {"agree": 7, "disagree": 1, "too_close_to_tell": 28}, "mean_difference": 66.7, "mean_absolute_difference_as_percent_of_the_mean_size": 21.6, "mean_absolute_difference_in_changes_between_members_as_percent_of_their_mean_size": null}, "RPBE against rev-vdW-DF2": {"on_each_member's_sign": {"agree": 2, "disagree": 0}, "on_each_pair's_order": {"agree": 0, "disagree": 1}, "mean_difference": 312.0, "mean_absolute_difference_as_percent_of_the_mean_size": 89.8, "mean_absolute_difference_in_changes_between_members_as_percent_of_their_mean_size": 550.0}}}, {"quantity": "the lowest temperature at which the precursor by itself goes on depositing its metal, or a carbide, nitride, oxide or phosphide of it, in K", "methods_and_checks": ["Our own mean-field simulations of thermal ALD on one face of the film, every 25 °C from 50 to 650 °C, with rate constants from plane-wave DFT: rev-vdW-DF2's structures and vibrations, and each functional's single points. Doses are 10 Pa of the precursor for 2 s and 100 Pa of each co-reactant for 10 s. optB88-vdW is close kin to rev-vdW-DF2, and RPBE has no dispersion, which can give a molecule a false barrier to landing. The model has only the film's own surface and buries free carbon only where a quantity says so, so it can miss the decomposition that ends a real window. It assumes that by-products never return, so that an uphill cycle can run, that a dose of Si or B limits itself, and that just one layer of a compound film can react in a cycle, and mixes freely. It also assumes that H and a co-reactant's own species don't crowd the precursor's, though in DFT's layers they do. Many windows rest on that, so a note gives rev-vdW-DF2's value with shared crowding where it differs. Each cycle has its own list of steps, whose choice can change a carbon-bearing precursor's growth hundreds of times, and decide whether there is any. A full layer can jam, since a step's products need their whole size in it, which can give a false lack of growth. Growth can be very sensitive to those sizes: making one residue 7% smaller cut one cycle's a hundredfold, and giving fragments that differ only in H their own sizes, in place of one, moved some onsets by over 200 K, in several functionals alike. Growth counts as the film's where it's near its composition, the precursor doesn't go on depositing with its residues, and no one foreign solid stays favoured, with over one atom a nm² of its foreign elements on the face, through all the doses (in unlimited growth, the precursor's) of the last cycle, or of most of the last ones where they swing. One usually is after some dose, so a real film may be impure. Growth doesn't count as self-limited where a longer dose of the precursor, or of a co-reactant with Al or Zn, was found to raise the deposit steeply, to several layers. All four functionals put every checked deposition from a halide, a carbonyl or RuO4 too far uphill, by about half of its enthalpy's mean size, so a lack of growth, or etching, may be false even where they agree. This model missed our pass mark against published processes (70% of each outcome right, and temperatures within 50 K, better than guessing their median and 75% in order). So did an earlier version, whose cases guided its changes. It ran at its own doses, on flat faces, and is fitted to no case, but wasn't built blind to any. Growth counted, self-limited or not, at any temperature that the paper tried, unless one foreign solid stayed favoured. The figures are rev-vdW-DF2's. Its new cases are too few for a pass. Of 6 processes that grew the metal, it grew it in 3, but all of those are just old cases with one more dose. In 6 that grew an oxide or a nitride, it grew no metal, but nothing else either. For 7 precursors, its temperatures of decomposition were a mean 219 K from the published ones (42% of the absolute temperature; +162 K with its sign), or 120 K (23%; +40 K) if their carbon can become graphite, against 85 K for guessing their median. Many of the published ones are only upper bounds, and one is disputed. On the old cases, which are no test of the changes, it grew the metal in 19 of the 24 that did (RPBE in 4, and rev-vdW-DF2 in 2 if every adsorbate crowds every other), and wrongly in 3 of the 11 that didn't. It was off by 78 K (16%; +58 K) in 18 lowest reported temperatures of growth, against 47 K for guessing, and by 267 K (50%; +255 K) in 8 of decomposition, or 126 K (24%; +37 K) with graphite, against 86 K. Temperatures outside 50 to 650 °C count as those ends, and without graphite 9 of the 15 precursors didn't decompose below 650 °C. Most of the processes that grew the metal burn the ligands of Ru, Rh or Ir, and none confirms the model's growth from a chloride, or of a silicide or an aluminide. The model also missed our pass mark on published processes for Co, Cu, Ni, Pt, W and four nitrides, with no silicide or aluminide among them. They were listed beforehand, but the model was then changed after runs on closely related cycles, and a few weren't calculated. In rev-vdW-DF2 it grew the metal in 13 of 15 that did (7 if every adsorbate crowds every other, and 4 in RPBE), though two of those were only a Cu precursor's own decomposition. The count stayed at 13 until more of nitrogen's steps were added, which made it 14, but that came after these results had been seen, so the gain is no test. It grew the metal in just 2 of 12 more that had been set aside as poorer tests. It grew a conducting nitride in 2 of 10 that did, and only from 450 °C. Of 28 that gave an oxide, another nitride or nothing, it wrongly grew the conductor in 11 (4 with that crowding), and nothing in 14. With O₂ or O₃ as the only co-reactant, all 12 processes of Co, Cu, Ni and W really gave oxides, but it gave the metal in 7. It was off by a mean 122 K (23% of the absolute temperature; +89 K with its sign) in 11 lowest reported temperatures of growth, most of all on the nitrides, against 79 K for guessing their median. In 11 temperatures of decomposition, many only bounds and none on Cu or Ni, it was off by 264 K (51%; +264 K), or 135 K (26%; +84 K) with graphite, against 66 K. Those figures count as 650 °C the 2 that didn't grow below that, and the 7 that didn't decompose (1 with graphite)."], "members": [{"member": "Cu(P(CH3)3)(acac)", "note": "No temperature can be given in RPBE. Perhaps lower in rev-vdW-DF2, r²SCAN+rVV10 and optB88-vdW. The precursor's carbon has no sink in the model's main runs, so any that stays shuts the face, and limits the growth by assumption. A lack of deposition by the precursor alone, or a window's upper end, is therefore no sign that it's stable. In the other limit, if its carbon can also become graphite with no barrier, which may be too easy, the precursor alone first goes on depositing at 50 °C in rev-vdW-DF2. Only bare C atoms and chains become graphite, so any other fragments can jam the face, and delay that by over 100 K.", "rev-vdW-DF2": 323.0, "r²SCAN+rVV10": 323.0, "optB88-vdW": 323.0}, {"member": "Cu(acac)2", "note": "No temperature can be given in RPBE. With shared crowding, none. As the precursor lands, a ligand already lets go of much of its hold on the metal, so its binding includes that, and its first barriers aren't those of the whole molecule. Whether a search finds such a form is partly chance, and can make similar precursors' binding differ by over 2 eV. The precursor's carbon has no sink in the model's main runs, so any that stays shuts the face, and limits the growth by assumption. A lack of deposition by the precursor alone, or a window's upper end, is therefore no sign that it's stable. In the other limit, if its carbon can also become graphite with no barrier, which may be too easy, the precursor alone first goes on depositing at 450 °C in rev-vdW-DF2. Only bare C atoms and chains become graphite, so any other fragments can jam the face, and delay that by over 100 K.", "rev-vdW-DF2": 923.0, "r²SCAN+rVV10": 923.0, "optB88-vdW": 923.0}, {"member": "Cu(dmap)2", "note": "No temperature can be given in RPBE. Perhaps lower in rev-vdW-DF2, r²SCAN+rVV10 and optB88-vdW. Its outcome depends on steps whose tops weren't found. Published ALD with this precursor runs at 80 to 175 °C, so any deposition by itself there, and the unlimited growth that follows from it, are probably false. As the precursor lands, a ligand already lets go of much of its hold on the metal, so its binding includes that, and its first barriers aren't those of the whole molecule. Whether a search finds such a form is partly chance, and can make similar precursors' binding differ by over 2 eV. The precursor's carbon has no sink in the model's main runs, so any that stays shuts the face, and limits the growth by assumption. A lack of deposition by the precursor alone, or a window's upper end, is therefore no sign that it's stable. In the other limit, if its carbon can also become graphite with no barrier, which may be too easy, the precursor alone first goes on depositing at 50 °C in rev-vdW-DF2. Only bare C atoms and chains become graphite, so any other fragments can jam the face, and delay that by over 100 K.", "rev-vdW-DF2": 323.0, "r²SCAN+rVV10": 323.0, "optB88-vdW": 323.0}, {"member": "Cu(hfac)(cod)", "note": "No temperature can be given in RPBE. Perhaps lower in rev-vdW-DF2, r²SCAN+rVV10 and optB88-vdW. As the precursor lands, a ligand already lets go of much of its hold on the metal, so its binding includes that, and its first barriers aren't those of the whole molecule. Whether a search finds such a form is partly chance, and can make similar precursors' binding differ by over 2 eV. The precursor's carbon has no sink in the model's main runs, so any that stays shuts the face, and limits the growth by assumption. A lack of deposition by the precursor alone, or a window's upper end, is therefore no sign that it's stable. In the other limit, if its carbon can also become graphite with no barrier, which may be too easy, the precursor alone first goes on depositing at 50 °C in rev-vdW-DF2. Only bare C atoms and chains become graphite, so any other fragments can jam the face, and delay that by over 100 K.", "rev-vdW-DF2": 323.0, "r²SCAN+rVV10": 323.0, "optB88-vdW": 323.0}, {"member": "Cu(hfac)(vtms)", "note": "No temperature can be given in rev-vdW-DF2, r²SCAN+rVV10, optB88-vdW and RPBE. At 50 to 100 °C in rev-vdW-DF2; 50 to 75 °C in optB88-vdW the deposit rises in step with the precursor's dose, though the precursor alone deposits almost nothing. That run has only the shared steps, and may crowd the precursor's own O, N or Si differently, so either result may be false. The precursor's carbon has no sink in the model's main runs, so any that stays shuts the face, and limits the growth by assumption. A lack of deposition by the precursor alone, or a window's upper end, is therefore no sign that it's stable. In the other limit, if its carbon can also become graphite with no barrier, which may be too easy, the precursor alone still stops up to 650 °C in rev-vdW-DF2. Other residues, or fragments that don't reach bare C, can still shut the face, so that is no sign of stability either."}, {"member": "Cu(hfac)2", "note": "No temperature can be given in rev-vdW-DF2, r²SCAN+rVV10, optB88-vdW and RPBE. As the precursor lands, a ligand already lets go of much of its hold on the metal, so its binding includes that, and its first barriers aren't those of the whole molecule. Whether a search finds such a form is partly chance, and can make similar precursors' binding differ by over 2 eV. The precursor's carbon has no sink in the model's main runs, so any that stays shuts the face, and limits the growth by assumption. A lack of deposition by the precursor alone, or a window's upper end, is therefore no sign that it's stable. In the other limit, if its carbon can also become graphite with no barrier, which may be too easy, the precursor alone still stops up to 650 °C in rev-vdW-DF2. Other residues, or fragments that don't reach bare C, can still shut the face, so that is no sign of stability either."}, {"member": "[Cu(Me-amd)]2", "note": "As the precursor lands, a ligand already lets go of much of its hold on the metal, so its binding includes that, and its first barriers aren't those of the whole molecule. Whether a search finds such a form is partly chance, and can make similar precursors' binding differ by over 2 eV. The precursor's carbon has no sink in the model's main runs, so any that stays shuts the face, and limits the growth by assumption. A lack of deposition by the precursor alone, or a window's upper end, is therefore no sign that it's stable. In the other limit, if its carbon can also become graphite with no barrier, which may be too easy, the precursor alone first goes on depositing at 125 °C in rev-vdW-DF2. Only bare C atoms and chains become graphite, so any other fragments can jam the face, and delay that by over 100 K.", "rev-vdW-DF2": 398.0, "r²SCAN+rVV10": 348.0, "optB88-vdW": 398.0, "RPBE": 698.0}, {"member": "[Cu(iPr-amd)]2", "note": "No temperature can be given in RPBE. Perhaps lower in rev-vdW-DF2, r²SCAN+rVV10 and optB88-vdW. As the precursor lands, a ligand already lets go of much of its hold on the metal, so its binding includes that, and its first barriers aren't those of the whole molecule. Whether a search finds such a form is partly chance, and can make similar precursors' binding differ by over 2 eV. The precursor's carbon has no sink in the model's main runs, so any that stays shuts the face, and limits the growth by assumption. A lack of deposition by the precursor alone, or a window's upper end, is therefore no sign that it's stable. In the other limit, if its carbon can also become graphite with no barrier, which may be too easy, the precursor alone first goes on depositing at 50 °C in rev-vdW-DF2. Only bare C atoms and chains become graphite, so any other fragments can jam the face, and delay that by over 100 K.", "rev-vdW-DF2": 323.0, "r²SCAN+rVV10": 323.0, "optB88-vdW": 323.0}, {"member": "[CuCl]3", "note": "None up to 923 K in RPBE. For this halide the functionals may err downhill. rev-vdW-DF2's enthalpy of 1/4 [CuCl]4(g) → Cu(s) + 1/2 Cl2(g) at 25 °C is 0.72 eV, 28% under ωB97M-V's 1.00 (which uses the metal's measured sublimation), and optB88-vdW's is near it. So their growth, above all by the precursor alone, may be false or begin too cold. In rev-vdW-DF2 CuCl's dose is over 10,000 times its vapour pressure at 50 °C, so it would probably just condense there. The model doesn't let it, so any growth there may be false.", "rev-vdW-DF2": 773.0, "r²SCAN+rVV10": 798.0, "optB88-vdW": 798.0}, {"member": "[CuI]3", "note": "For this halide the functionals may err downhill. rev-vdW-DF2's enthalpy of 1/4 [CuI]4(g) → Cu(s) + 1/2 I2(g) at 25 °C is 0.16 eV, 62% under ωB97M-V's 0.42 (which uses the metal's measured sublimation), and optB88-vdW's is near it. So their growth, above all by the precursor alone, may be false or begin too cold. In rev-vdW-DF2 CuI's dose is over 10,000 times its vapour pressure at 50 to 175 °C, so it would probably just condense there. The model doesn't let it, so any growth there may be false.", "rev-vdW-DF2": 598.0, "r²SCAN+rVV10": 673.0, "optB88-vdW": 598.0, "RPBE": 548.0}], "agreement": {"margin": 25.0, "all methods but RPBE": {"on_each_member's_sign": {"agree": 8, "disagree": 0}, "on_each_pair's_order": {"agree": 18, "disagree": 0, "too_close_to_tell": 10}}, "all methods": {"on_each_member's_sign": {"agree": 8, "disagree": 0}, "on_each_pair's_order": {"agree": 17, "disagree": 1, "too_close_to_tell": 10}}, "r²SCAN+rVV10 against rev-vdW-DF2": {"on_each_member's_sign": {"agree": 8, "disagree": 0}, "on_each_pair's_order": {"agree": 18, "disagree": 0, "too_close_to_tell": 10}, "mean_difference": 6.25, "mean_absolute_difference_as_percent_of_the_mean_size": 3.8, "mean_absolute_difference_in_changes_between_members_as_percent_of_their_mean_size": 13.6}, "optB88-vdW against rev-vdW-DF2": {"on_each_member's_sign": {"agree": 8, "disagree": 0}, "on_each_pair's_order": {"agree": 22, "disagree": 0, "too_close_to_tell": 6}, "mean_difference": 3.12, "mean_absolute_difference_as_percent_of_the_mean_size": 0.6, "mean_absolute_difference_in_changes_between_members_as_percent_of_their_mean_size": 2.4}, "RPBE against rev-vdW-DF2": {"on_each_member's_sign": {"agree": 2, "disagree": 0}, "on_each_pair's_order": {"agree": 0, "disagree": 1}, "mean_difference": 125.0, "mean_absolute_difference_as_percent_of_the_mean_size": 35.1, "mean_absolute_difference_in_changes_between_members_as_percent_of_their_mean_size": 175.0}}}, {"quantity": "the lowest temperature at which one dose of the precursor by itself leaves a C atom a nm² in broken ligands, in K", "methods_and_checks": ["Our own mean-field simulations of thermal ALD on one face of the film, every 25 °C from 50 to 650 °C, with rate constants from plane-wave DFT: rev-vdW-DF2's structures and vibrations, and each functional's single points. Doses are 10 Pa of the precursor for 2 s and 100 Pa of each co-reactant for 10 s. optB88-vdW is close kin to rev-vdW-DF2, and RPBE has no dispersion, which can give a molecule a false barrier to landing. The model has only the film's own surface and buries free carbon only where a quantity says so, so it can miss the decomposition that ends a real window. It assumes that by-products never return, so that an uphill cycle can run, that a dose of Si or B limits itself, and that just one layer of a compound film can react in a cycle, and mixes freely. It also assumes that H and a co-reactant's own species don't crowd the precursor's, though in DFT's layers they do. Many windows rest on that, so a note gives rev-vdW-DF2's value with shared crowding where it differs. Each cycle has its own list of steps, whose choice can change a carbon-bearing precursor's growth hundreds of times, and decide whether there is any. A full layer can jam, since a step's products need their whole size in it, which can give a false lack of growth. Growth can be very sensitive to those sizes: making one residue 7% smaller cut one cycle's a hundredfold, and giving fragments that differ only in H their own sizes, in place of one, moved some onsets by over 200 K, in several functionals alike. Growth counts as the film's where it's near its composition, the precursor doesn't go on depositing with its residues, and no one foreign solid stays favoured, with over one atom a nm² of its foreign elements on the face, through all the doses (in unlimited growth, the precursor's) of the last cycle, or of most of the last ones where they swing. One usually is after some dose, so a real film may be impure. Growth doesn't count as self-limited where a longer dose of the precursor, or of a co-reactant with Al or Zn, was found to raise the deposit steeply, to several layers. All four functionals put every checked deposition from a halide, a carbonyl or RuO4 too far uphill, by about half of its enthalpy's mean size, so a lack of growth, or etching, may be false even where they agree. This model missed our pass mark against published processes (70% of each outcome right, and temperatures within 50 K, better than guessing their median and 75% in order). So did an earlier version, whose cases guided its changes. It ran at its own doses, on flat faces, and is fitted to no case, but wasn't built blind to any. Growth counted, self-limited or not, at any temperature that the paper tried, unless one foreign solid stayed favoured. The figures are rev-vdW-DF2's. Its new cases are too few for a pass. Of 6 processes that grew the metal, it grew it in 3, but all of those are just old cases with one more dose. In 6 that grew an oxide or a nitride, it grew no metal, but nothing else either. For 7 precursors, its temperatures of decomposition were a mean 219 K from the published ones (42% of the absolute temperature; +162 K with its sign), or 120 K (23%; +40 K) if their carbon can become graphite, against 85 K for guessing their median. Many of the published ones are only upper bounds, and one is disputed. On the old cases, which are no test of the changes, it grew the metal in 19 of the 24 that did (RPBE in 4, and rev-vdW-DF2 in 2 if every adsorbate crowds every other), and wrongly in 3 of the 11 that didn't. It was off by 78 K (16%; +58 K) in 18 lowest reported temperatures of growth, against 47 K for guessing, and by 267 K (50%; +255 K) in 8 of decomposition, or 126 K (24%; +37 K) with graphite, against 86 K. Temperatures outside 50 to 650 °C count as those ends, and without graphite 9 of the 15 precursors didn't decompose below 650 °C. Most of the processes that grew the metal burn the ligands of Ru, Rh or Ir, and none confirms the model's growth from a chloride, or of a silicide or an aluminide. The model also missed our pass mark on published processes for Co, Cu, Ni, Pt, W and four nitrides, with no silicide or aluminide among them. They were listed beforehand, but the model was then changed after runs on closely related cycles, and a few weren't calculated. In rev-vdW-DF2 it grew the metal in 13 of 15 that did (7 if every adsorbate crowds every other, and 4 in RPBE), though two of those were only a Cu precursor's own decomposition. The count stayed at 13 until more of nitrogen's steps were added, which made it 14, but that came after these results had been seen, so the gain is no test. It grew the metal in just 2 of 12 more that had been set aside as poorer tests. It grew a conducting nitride in 2 of 10 that did, and only from 450 °C. Of 28 that gave an oxide, another nitride or nothing, it wrongly grew the conductor in 11 (4 with that crowding), and nothing in 14. With O₂ or O₃ as the only co-reactant, all 12 processes of Co, Cu, Ni and W really gave oxides, but it gave the metal in 7. It was off by a mean 122 K (23% of the absolute temperature; +89 K with its sign) in 11 lowest reported temperatures of growth, most of all on the nitrides, against 79 K for guessing their median. In 11 temperatures of decomposition, many only bounds and none on Cu or Ni, it was off by 264 K (51%; +264 K), or 135 K (26%; +84 K) with graphite, against 66 K. Those figures count as 650 °C the 2 that didn't grow below that, and the 7 that didn't decompose (1 with graphite)."], "members": [{"member": "Cu(P(CH3)3)(acac)", "note": "None up to 923 K in RPBE. Perhaps lower in r²SCAN+rVV10. The precursor's carbon has no sink in the model's main runs, so any that stays shuts the face, and limits the growth by assumption. A lack of deposition by the precursor alone, or a window's upper end, is therefore no sign that it's stable. In the other limit, if its carbon can also become graphite with no barrier, which may be too easy, the precursor alone first goes on depositing at 50 °C in rev-vdW-DF2. Only bare C atoms and chains become graphite, so any other fragments can jam the face, and delay that by over 100 K.", "rev-vdW-DF2": 398.0, "r²SCAN+rVV10": 323.0, "optB88-vdW": 448.0}, {"member": "Cu(acac)2", "note": "None up to 923 K in RPBE. Perhaps lower in r²SCAN+rVV10. As the precursor lands, a ligand already lets go of much of its hold on the metal, so its binding includes that, and its first barriers aren't those of the whole molecule. Whether a search finds such a form is partly chance, and can make similar precursors' binding differ by over 2 eV. The precursor's carbon has no sink in the model's main runs, so any that stays shuts the face, and limits the growth by assumption. A lack of deposition by the precursor alone, or a window's upper end, is therefore no sign that it's stable. In the other limit, if its carbon can also become graphite with no barrier, which may be too easy, the precursor alone first goes on depositing at 450 °C in rev-vdW-DF2. Only bare C atoms and chains become graphite, so any other fragments can jam the face, and delay that by over 100 K.", "rev-vdW-DF2": 398.0, "r²SCAN+rVV10": 323.0, "optB88-vdW": 448.0}, {"member": "Cu(dmap)2", "note": "None up to 923 K in rev-vdW-DF2, optB88-vdW and RPBE. Its outcome depends on steps whose tops weren't found. Published ALD with this precursor runs at 80 to 175 °C, so any deposition by itself there, and the unlimited growth that follows from it, are probably false. As the precursor lands, a ligand already lets go of much of its hold on the metal, so its binding includes that, and its first barriers aren't those of the whole molecule. Whether a search finds such a form is partly chance, and can make similar precursors' binding differ by over 2 eV. The precursor's carbon has no sink in the model's main runs, so any that stays shuts the face, and limits the growth by assumption. A lack of deposition by the precursor alone, or a window's upper end, is therefore no sign that it's stable. In the other limit, if its carbon can also become graphite with no barrier, which may be too easy, the precursor alone first goes on depositing at 50 °C in rev-vdW-DF2. Only bare C atoms and chains become graphite, so any other fragments can jam the face, and delay that by over 100 K.", "r²SCAN+rVV10": 698.0}, {"member": "Cu(hfac)(cod)", "note": "None up to 923 K in RPBE. As the precursor lands, a ligand already lets go of much of its hold on the metal, so its binding includes that, and its first barriers aren't those of the whole molecule. Whether a search finds such a form is partly chance, and can make similar precursors' binding differ by over 2 eV. The precursor's carbon has no sink in the model's main runs, so any that stays shuts the face, and limits the growth by assumption. A lack of deposition by the precursor alone, or a window's upper end, is therefore no sign that it's stable. In the other limit, if its carbon can also become graphite with no barrier, which may be too easy, the precursor alone first goes on depositing at 50 °C in rev-vdW-DF2. Only bare C atoms and chains become graphite, so any other fragments can jam the face, and delay that by over 100 K.", "rev-vdW-DF2": 373.0, "r²SCAN+rVV10": 348.0, "optB88-vdW": 398.0}, {"member": "Cu(hfac)(vtms)", "note": "None up to 923 K in RPBE. At 50 to 100 °C in rev-vdW-DF2; 50 to 75 °C in optB88-vdW the deposit rises in step with the precursor's dose, though the precursor alone deposits almost nothing. That run has only the shared steps, and may crowd the precursor's own O, N or Si differently, so either result may be false. The precursor's carbon has no sink in the model's main runs, so any that stays shuts the face, and limits the growth by assumption. A lack of deposition by the precursor alone, or a window's upper end, is therefore no sign that it's stable. In the other limit, if its carbon can also become graphite with no barrier, which may be too easy, the precursor alone still stops up to 650 °C in rev-vdW-DF2. Other residues, or fragments that don't reach bare C, can still shut the face, so that is no sign of stability either.", "rev-vdW-DF2": 373.0, "r²SCAN+rVV10": 348.0, "optB88-vdW": 398.0}, {"member": "Cu(hfac)2", "note": "None up to 923 K in RPBE. As the precursor lands, a ligand already lets go of much of its hold on the metal, so its binding includes that, and its first barriers aren't those of the whole molecule. Whether a search finds such a form is partly chance, and can make similar precursors' binding differ by over 2 eV. The precursor's carbon has no sink in the model's main runs, so any that stays shuts the face, and limits the growth by assumption. A lack of deposition by the precursor alone, or a window's upper end, is therefore no sign that it's stable. In the other limit, if its carbon can also become graphite with no barrier, which may be too easy, the precursor alone still stops up to 650 °C in rev-vdW-DF2. Other residues, or fragments that don't reach bare C, can still shut the face, so that is no sign of stability either.", "rev-vdW-DF2": 373.0, "r²SCAN+rVV10": 373.0, "optB88-vdW": 398.0}, {"member": "[Cu(Me-amd)]2", "note": "None up to 923 K in RPBE. As the precursor lands, a ligand already lets go of much of its hold on the metal, so its binding includes that, and its first barriers aren't those of the whole molecule. Whether a search finds such a form is partly chance, and can make similar precursors' binding differ by over 2 eV. The precursor's carbon has no sink in the model's main runs, so any that stays shuts the face, and limits the growth by assumption. A lack of deposition by the precursor alone, or a window's upper end, is therefore no sign that it's stable. In the other limit, if its carbon can also become graphite with no barrier, which may be too easy, the precursor alone first goes on depositing at 125 °C in rev-vdW-DF2. Only bare C atoms and chains become graphite, so any other fragments can jam the face, and delay that by over 100 K.", "rev-vdW-DF2": 398.0, "r²SCAN+rVV10": 423.0, "optB88-vdW": 698.0}, {"member": "[Cu(iPr-amd)]2", "note": "Perhaps lower in rev-vdW-DF2 and r²SCAN+rVV10. As the precursor lands, a ligand already lets go of much of its hold on the metal, so its binding includes that, and its first barriers aren't those of the whole molecule. Whether a search finds such a form is partly chance, and can make similar precursors' binding differ by over 2 eV. The precursor's carbon has no sink in the model's main runs, so any that stays shuts the face, and limits the growth by assumption. A lack of deposition by the precursor alone, or a window's upper end, is therefore no sign that it's stable. In the other limit, if its carbon can also become graphite with no barrier, which may be too easy, the precursor alone first goes on depositing at 50 °C in rev-vdW-DF2. Only bare C atoms and chains become graphite, so any other fragments can jam the face, and delay that by over 100 K.", "rev-vdW-DF2": 323.0, "r²SCAN+rVV10": 323.0, "optB88-vdW": 348.0, "RPBE": 723.0}], "agreement": {"margin": 25.0, "all methods but RPBE": {"on_each_member's_sign": {"agree": 7, "disagree": 0}, "on_each_pair's_order": {"agree": 2, "disagree": 2, "too_close_to_tell": 17}}, "all methods": {"on_each_member's_sign": {"agree": 7, "disagree": 0}, "on_each_pair's_order": {"agree": 2, "disagree": 2, "too_close_to_tell": 17}}, "rev-vdW-DF2 against r²SCAN+rVV10": {"on_each_member's_sign": {"agree": 7, "disagree": 0}, "on_each_pair's_order": {"agree": 2, "disagree": 0, "too_close_to_tell": 19}, "mean_difference": 25.0, "mean_absolute_difference_as_percent_of_the_mean_size": 9.1, "mean_absolute_difference_in_changes_between_members_as_percent_of_their_mean_size": 111.8}, "optB88-vdW against r²SCAN+rVV10": {"on_each_member's_sign": {"agree": 7, "disagree": 0}, "on_each_pair's_order": {"agree": 7, "disagree": 2, "too_close_to_tell": 12}, "mean_difference": 96.4, "mean_absolute_difference_as_percent_of_the_mean_size": 27.4, "mean_absolute_difference_in_changes_between_members_as_percent_of_their_mean_size": 241.2}}}, {"quantity": "the lowest temperature at which the precursor by itself goes on depositing if its carbon can also become graphite with no barrier, in K", "methods_and_checks": ["Our own mean-field simulations of thermal ALD on one face of the film, every 25 °C from 50 to 650 °C, with rate constants from plane-wave DFT: rev-vdW-DF2's structures and vibrations, and each functional's single points. Doses are 10 Pa of the precursor for 2 s and 100 Pa of each co-reactant for 10 s. optB88-vdW is close kin to rev-vdW-DF2, and RPBE has no dispersion, which can give a molecule a false barrier to landing. The model has only the film's own surface and buries free carbon only where a quantity says so, so it can miss the decomposition that ends a real window. It assumes that by-products never return, so that an uphill cycle can run, that a dose of Si or B limits itself, and that just one layer of a compound film can react in a cycle, and mixes freely. It also assumes that H and a co-reactant's own species don't crowd the precursor's, though in DFT's layers they do. Many windows rest on that, so a note gives rev-vdW-DF2's value with shared crowding where it differs. Each cycle has its own list of steps, whose choice can change a carbon-bearing precursor's growth hundreds of times, and decide whether there is any. A full layer can jam, since a step's products need their whole size in it, which can give a false lack of growth. Growth can be very sensitive to those sizes: making one residue 7% smaller cut one cycle's a hundredfold, and giving fragments that differ only in H their own sizes, in place of one, moved some onsets by over 200 K, in several functionals alike. Growth counts as the film's where it's near its composition, the precursor doesn't go on depositing with its residues, and no one foreign solid stays favoured, with over one atom a nm² of its foreign elements on the face, through all the doses (in unlimited growth, the precursor's) of the last cycle, or of most of the last ones where they swing. One usually is after some dose, so a real film may be impure. Growth doesn't count as self-limited where a longer dose of the precursor, or of a co-reactant with Al or Zn, was found to raise the deposit steeply, to several layers. All four functionals put every checked deposition from a halide, a carbonyl or RuO4 too far uphill, by about half of its enthalpy's mean size, so a lack of growth, or etching, may be false even where they agree. This model missed our pass mark against published processes (70% of each outcome right, and temperatures within 50 K, better than guessing their median and 75% in order). So did an earlier version, whose cases guided its changes. It ran at its own doses, on flat faces, and is fitted to no case, but wasn't built blind to any. Growth counted, self-limited or not, at any temperature that the paper tried, unless one foreign solid stayed favoured. The figures are rev-vdW-DF2's. Its new cases are too few for a pass. Of 6 processes that grew the metal, it grew it in 3, but all of those are just old cases with one more dose. In 6 that grew an oxide or a nitride, it grew no metal, but nothing else either. For 7 precursors, its temperatures of decomposition were a mean 219 K from the published ones (42% of the absolute temperature; +162 K with its sign), or 120 K (23%; +40 K) if their carbon can become graphite, against 85 K for guessing their median. Many of the published ones are only upper bounds, and one is disputed. On the old cases, which are no test of the changes, it grew the metal in 19 of the 24 that did (RPBE in 4, and rev-vdW-DF2 in 2 if every adsorbate crowds every other), and wrongly in 3 of the 11 that didn't. It was off by 78 K (16%; +58 K) in 18 lowest reported temperatures of growth, against 47 K for guessing, and by 267 K (50%; +255 K) in 8 of decomposition, or 126 K (24%; +37 K) with graphite, against 86 K. Temperatures outside 50 to 650 °C count as those ends, and without graphite 9 of the 15 precursors didn't decompose below 650 °C. Most of the processes that grew the metal burn the ligands of Ru, Rh or Ir, and none confirms the model's growth from a chloride, or of a silicide or an aluminide. The model also missed our pass mark on published processes for Co, Cu, Ni, Pt, W and four nitrides, with no silicide or aluminide among them. They were listed beforehand, but the model was then changed after runs on closely related cycles, and a few weren't calculated. In rev-vdW-DF2 it grew the metal in 13 of 15 that did (7 if every adsorbate crowds every other, and 4 in RPBE), though two of those were only a Cu precursor's own decomposition. The count stayed at 13 until more of nitrogen's steps were added, which made it 14, but that came after these results had been seen, so the gain is no test. It grew the metal in just 2 of 12 more that had been set aside as poorer tests. It grew a conducting nitride in 2 of 10 that did, and only from 450 °C. Of 28 that gave an oxide, another nitride or nothing, it wrongly grew the conductor in 11 (4 with that crowding), and nothing in 14. With O₂ or O₃ as the only co-reactant, all 12 processes of Co, Cu, Ni and W really gave oxides, but it gave the metal in 7. It was off by a mean 122 K (23% of the absolute temperature; +89 K with its sign) in 11 lowest reported temperatures of growth, most of all on the nitrides, against 79 K for guessing their median. In 11 temperatures of decomposition, many only bounds and none on Cu or Ni, it was off by 264 K (51%; +264 K), or 135 K (26%; +84 K) with graphite, against 66 K. Those figures count as 650 °C the 2 that didn't grow below that, and the 7 that didn't decompose (1 with graphite)."], "members": [{"member": "Cu(P(CH3)3)(acac)", "note": "No temperature can be given in RPBE. Perhaps lower in rev-vdW-DF2, r²SCAN+rVV10 and optB88-vdW. The precursor's carbon has no sink in the model's main runs, so any that stays shuts the face, and limits the growth by assumption. A lack of deposition by the precursor alone, or a window's upper end, is therefore no sign that it's stable. In the other limit, if its carbon can also become graphite with no barrier, which may be too easy, the precursor alone first goes on depositing at 50 °C in rev-vdW-DF2. Only bare C atoms and chains become graphite, so any other fragments can jam the face, and delay that by over 100 K.", "rev-vdW-DF2": 323.0, "r²SCAN+rVV10": 323.0, "optB88-vdW": 323.0}, {"member": "Cu(acac)2", "note": "No temperature can be given in RPBE. With shared crowding, 748 K. As the precursor lands, a ligand already lets go of much of its hold on the metal, so its binding includes that, and its first barriers aren't those of the whole molecule. Whether a search finds such a form is partly chance, and can make similar precursors' binding differ by over 2 eV. The precursor's carbon has no sink in the model's main runs, so any that stays shuts the face, and limits the growth by assumption. A lack of deposition by the precursor alone, or a window's upper end, is therefore no sign that it's stable. In the other limit, if its carbon can also become graphite with no barrier, which may be too easy, the precursor alone first goes on depositing at 450 °C in rev-vdW-DF2. Only bare C atoms and chains become graphite, so any other fragments can jam the face, and delay that by over 100 K.", "rev-vdW-DF2": 723.0, "r²SCAN+rVV10": 723.0, "optB88-vdW": 723.0}, {"member": "Cu(dmap)2", "note": "No temperature can be given in RPBE. Perhaps lower in rev-vdW-DF2, r²SCAN+rVV10 and optB88-vdW. Its outcome depends on steps whose tops weren't found. Published ALD with this precursor runs at 80 to 175 °C, so any deposition by itself there, and the unlimited growth that follows from it, are probably false. As the precursor lands, a ligand already lets go of much of its hold on the metal, so its binding includes that, and its first barriers aren't those of the whole molecule. Whether a search finds such a form is partly chance, and can make similar precursors' binding differ by over 2 eV. The precursor's carbon has no sink in the model's main runs, so any that stays shuts the face, and limits the growth by assumption. A lack of deposition by the precursor alone, or a window's upper end, is therefore no sign that it's stable. In the other limit, if its carbon can also become graphite with no barrier, which may be too easy, the precursor alone first goes on depositing at 50 °C in rev-vdW-DF2. Only bare C atoms and chains become graphite, so any other fragments can jam the face, and delay that by over 100 K.", "rev-vdW-DF2": 323.0, "r²SCAN+rVV10": 323.0, "optB88-vdW": 323.0}, {"member": "Cu(hfac)(cod)", "note": "No temperature can be given in RPBE. Perhaps lower in rev-vdW-DF2, r²SCAN+rVV10 and optB88-vdW. As the precursor lands, a ligand already lets go of much of its hold on the metal, so its binding includes that, and its first barriers aren't those of the whole molecule. Whether a search finds such a form is partly chance, and can make similar precursors' binding differ by over 2 eV. The precursor's carbon has no sink in the model's main runs, so any that stays shuts the face, and limits the growth by assumption. A lack of deposition by the precursor alone, or a window's upper end, is therefore no sign that it's stable. In the other limit, if its carbon can also become graphite with no barrier, which may be too easy, the precursor alone first goes on depositing at 50 °C in rev-vdW-DF2. Only bare C atoms and chains become graphite, so any other fragments can jam the face, and delay that by over 100 K.", "rev-vdW-DF2": 323.0, "r²SCAN+rVV10": 323.0, "optB88-vdW": 323.0}, {"member": "Cu(hfac)(vtms)", "note": "No temperature can be given in rev-vdW-DF2, r²SCAN+rVV10, optB88-vdW and RPBE. At 50 to 100 °C in rev-vdW-DF2; 50 to 75 °C in optB88-vdW the deposit rises in step with the precursor's dose, though the precursor alone deposits almost nothing. That run has only the shared steps, and may crowd the precursor's own O, N or Si differently, so either result may be false. The precursor's carbon has no sink in the model's main runs, so any that stays shuts the face, and limits the growth by assumption. A lack of deposition by the precursor alone, or a window's upper end, is therefore no sign that it's stable. In the other limit, if its carbon can also become graphite with no barrier, which may be too easy, the precursor alone still stops up to 650 °C in rev-vdW-DF2. Other residues, or fragments that don't reach bare C, can still shut the face, so that is no sign of stability either."}, {"member": "Cu(hfac)2", "note": "No temperature can be given in rev-vdW-DF2, r²SCAN+rVV10, optB88-vdW and RPBE. As the precursor lands, a ligand already lets go of much of its hold on the metal, so its binding includes that, and its first barriers aren't those of the whole molecule. Whether a search finds such a form is partly chance, and can make similar precursors' binding differ by over 2 eV. The precursor's carbon has no sink in the model's main runs, so any that stays shuts the face, and limits the growth by assumption. A lack of deposition by the precursor alone, or a window's upper end, is therefore no sign that it's stable. In the other limit, if its carbon can also become graphite with no barrier, which may be too easy, the precursor alone still stops up to 650 °C in rev-vdW-DF2. Other residues, or fragments that don't reach bare C, can still shut the face, so that is no sign of stability either."}, {"member": "[Cu(Me-amd)]2", "note": "As the precursor lands, a ligand already lets go of much of its hold on the metal, so its binding includes that, and its first barriers aren't those of the whole molecule. Whether a search finds such a form is partly chance, and can make similar precursors' binding differ by over 2 eV. The precursor's carbon has no sink in the model's main runs, so any that stays shuts the face, and limits the growth by assumption. A lack of deposition by the precursor alone, or a window's upper end, is therefore no sign that it's stable. In the other limit, if its carbon can also become graphite with no barrier, which may be too easy, the precursor alone first goes on depositing at 125 °C in rev-vdW-DF2. Only bare C atoms and chains become graphite, so any other fragments can jam the face, and delay that by over 100 K.", "rev-vdW-DF2": 398.0, "r²SCAN+rVV10": 348.0, "optB88-vdW": 398.0, "RPBE": 698.0}, {"member": "[Cu(iPr-amd)]2", "note": "No temperature can be given in RPBE. Perhaps lower in rev-vdW-DF2, r²SCAN+rVV10 and optB88-vdW. As the precursor lands, a ligand already lets go of much of its hold on the metal, so its binding includes that, and its first barriers aren't those of the whole molecule. Whether a search finds such a form is partly chance, and can make similar precursors' binding differ by over 2 eV. The precursor's carbon has no sink in the model's main runs, so any that stays shuts the face, and limits the growth by assumption. A lack of deposition by the precursor alone, or a window's upper end, is therefore no sign that it's stable. In the other limit, if its carbon can also become graphite with no barrier, which may be too easy, the precursor alone first goes on depositing at 50 °C in rev-vdW-DF2. Only bare C atoms and chains become graphite, so any other fragments can jam the face, and delay that by over 100 K.", "rev-vdW-DF2": 323.0, "r²SCAN+rVV10": 323.0, "optB88-vdW": 323.0}], "agreement": {"margin": 25.0, "all methods but RPBE": {"on_each_member's_sign": {"agree": 6, "disagree": 0}, "on_each_pair's_order": {"agree": 5, "disagree": 0, "too_close_to_tell": 10}}, "all methods": {"on_each_member's_sign": {"agree": 6, "disagree": 0}, "on_each_pair's_order": {"agree": 5, "disagree": 0, "too_close_to_tell": 10}}, "r²SCAN+rVV10 against rev-vdW-DF2": {"on_each_member's_sign": {"agree": 6, "disagree": 0}, "on_each_pair's_order": {"agree": 5, "disagree": 0, "too_close_to_tell": 10}, "mean_difference": -8.33, "mean_absolute_difference_as_percent_of_the_mean_size": 2.1, "mean_absolute_difference_in_changes_between_members_as_percent_of_their_mean_size": 11.2}, "optB88-vdW against rev-vdW-DF2": {"on_each_member's_sign": {"agree": 6, "disagree": 0}, "on_each_pair's_order": {"agree": 9, "disagree": 0, "too_close_to_tell": 6}, "mean_difference": 0.0, "mean_absolute_difference_as_percent_of_the_mean_size": 0.0, "mean_absolute_difference_in_changes_between_members_as_percent_of_their_mean_size": 0.0}}}, {"quantity": "the width of the film's window of self-limited growth up to 400 °C, in K (25 for each temperature in it)", "methods_and_checks": ["Our own mean-field simulations of thermal ALD on one face of the film, every 25 °C from 50 to 650 °C, with rate constants from plane-wave DFT: rev-vdW-DF2's structures and vibrations, and each functional's single points. Doses are 10 Pa of the precursor for 2 s and 100 Pa of each co-reactant for 10 s. optB88-vdW is close kin to rev-vdW-DF2, and RPBE has no dispersion, which can give a molecule a false barrier to landing. The model has only the film's own surface and buries free carbon only where a quantity says so, so it can miss the decomposition that ends a real window. It assumes that by-products never return, so that an uphill cycle can run, that a dose of Si or B limits itself, and that just one layer of a compound film can react in a cycle, and mixes freely. It also assumes that H and a co-reactant's own species don't crowd the precursor's, though in DFT's layers they do. Many windows rest on that, so a note gives rev-vdW-DF2's value with shared crowding where it differs. Each cycle has its own list of steps, whose choice can change a carbon-bearing precursor's growth hundreds of times, and decide whether there is any. A full layer can jam, since a step's products need their whole size in it, which can give a false lack of growth. Growth can be very sensitive to those sizes: making one residue 7% smaller cut one cycle's a hundredfold, and giving fragments that differ only in H their own sizes, in place of one, moved some onsets by over 200 K, in several functionals alike. Growth counts as the film's where it's near its composition, the precursor doesn't go on depositing with its residues, and no one foreign solid stays favoured, with over one atom a nm² of its foreign elements on the face, through all the doses (in unlimited growth, the precursor's) of the last cycle, or of most of the last ones where they swing. One usually is after some dose, so a real film may be impure. Growth doesn't count as self-limited where a longer dose of the precursor, or of a co-reactant with Al or Zn, was found to raise the deposit steeply, to several layers. All four functionals put every checked deposition from a halide, a carbonyl or RuO4 too far uphill, by about half of its enthalpy's mean size, so a lack of growth, or etching, may be false even where they agree. This model missed our pass mark against published processes (70% of each outcome right, and temperatures within 50 K, better than guessing their median and 75% in order). So did an earlier version, whose cases guided its changes. It ran at its own doses, on flat faces, and is fitted to no case, but wasn't built blind to any. Growth counted, self-limited or not, at any temperature that the paper tried, unless one foreign solid stayed favoured. The figures are rev-vdW-DF2's. Its new cases are too few for a pass. Of 6 processes that grew the metal, it grew it in 3, but all of those are just old cases with one more dose. In 6 that grew an oxide or a nitride, it grew no metal, but nothing else either. For 7 precursors, its temperatures of decomposition were a mean 219 K from the published ones (42% of the absolute temperature; +162 K with its sign), or 120 K (23%; +40 K) if their carbon can become graphite, against 85 K for guessing their median. Many of the published ones are only upper bounds, and one is disputed. On the old cases, which are no test of the changes, it grew the metal in 19 of the 24 that did (RPBE in 4, and rev-vdW-DF2 in 2 if every adsorbate crowds every other), and wrongly in 3 of the 11 that didn't. It was off by 78 K (16%; +58 K) in 18 lowest reported temperatures of growth, against 47 K for guessing, and by 267 K (50%; +255 K) in 8 of decomposition, or 126 K (24%; +37 K) with graphite, against 86 K. Temperatures outside 50 to 650 °C count as those ends, and without graphite 9 of the 15 precursors didn't decompose below 650 °C. Most of the processes that grew the metal burn the ligands of Ru, Rh or Ir, and none confirms the model's growth from a chloride, or of a silicide or an aluminide. The model also missed our pass mark on published processes for Co, Cu, Ni, Pt, W and four nitrides, with no silicide or aluminide among them. They were listed beforehand, but the model was then changed after runs on closely related cycles, and a few weren't calculated. In rev-vdW-DF2 it grew the metal in 13 of 15 that did (7 if every adsorbate crowds every other, and 4 in RPBE), though two of those were only a Cu precursor's own decomposition. The count stayed at 13 until more of nitrogen's steps were added, which made it 14, but that came after these results had been seen, so the gain is no test. It grew the metal in just 2 of 12 more that had been set aside as poorer tests. It grew a conducting nitride in 2 of 10 that did, and only from 450 °C. Of 28 that gave an oxide, another nitride or nothing, it wrongly grew the conductor in 11 (4 with that crowding), and nothing in 14. With O₂ or O₃ as the only co-reactant, all 12 processes of Co, Cu, Ni and W really gave oxides, but it gave the metal in 7. It was off by a mean 122 K (23% of the absolute temperature; +89 K with its sign) in 11 lowest reported temperatures of growth, most of all on the nitrides, against 79 K for guessing their median. In 11 temperatures of decomposition, many only bounds and none on Cu or Ni, it was off by 264 K (51%; +264 K), or 135 K (26%; +84 K) with graphite, against 66 K. Those figures count as 650 °C the 2 that didn't grow below that, and the 7 that didn't decompose (1 with graphite)."], "members": [{"member": "Cu(P(CH3)3)(acac)", "note": "With shared crowding, 25 K. The precursor's carbon has no sink in the model's main runs, so any that stays shuts the face, and limits the growth by assumption. A lack of deposition by the precursor alone, or a window's upper end, is therefore no sign that it's stable. In the other limit, if its carbon can also become graphite with no barrier, which may be too easy, the precursor alone first goes on depositing at 50 °C in rev-vdW-DF2. Only bare C atoms and chains become graphite, so any other fragments can jam the face, and delay that by over 100 K. Growth counts as self-limited at 200 to 225 °C in rev-vdW-DF2; 200 to 225 °C in r²SCAN+rVV10; 250 to 275 and 325 °C in optB88-vdW, though it's unlimited at a lower temperature. Only thresholds tell the two apart, so it may still rise in step with the dose. ", "rev-vdW-DF2": 0.0, "r²SCAN+rVV10": 25.0, "optB88-vdW": 50.0, "RPBE": 0.0}, {"member": "Cu(acac)2", "note": "With shared crowding, 0 K. As the precursor lands, a ligand already lets go of much of its hold on the metal, so its binding includes that, and its first barriers aren't those of the whole molecule. Whether a search finds such a form is partly chance, and can make similar precursors' binding differ by over 2 eV. The precursor's carbon has no sink in the model's main runs, so any that stays shuts the face, and limits the growth by assumption. A lack of deposition by the precursor alone, or a window's upper end, is therefore no sign that it's stable. In the other limit, if its carbon can also become graphite with no barrier, which may be too easy, the precursor alone first goes on depositing at 450 °C in rev-vdW-DF2. Only bare C atoms and chains become graphite, so any other fragments can jam the face, and delay that by over 100 K. ", "rev-vdW-DF2": 75.0, "r²SCAN+rVV10": 0.0, "optB88-vdW": 150.0, "RPBE": 0.0}, {"member": "Cu(dmap)2", "note": "Its outcome depends on steps whose tops weren't found. Published ALD with this precursor runs at 80 to 175 °C, so any deposition by itself there, and the unlimited growth that follows from it, are probably false. As the precursor lands, a ligand already lets go of much of its hold on the metal, so its binding includes that, and its first barriers aren't those of the whole molecule. Whether a search finds such a form is partly chance, and can make similar precursors' binding differ by over 2 eV. The precursor's carbon has no sink in the model's main runs, so any that stays shuts the face, and limits the growth by assumption. A lack of deposition by the precursor alone, or a window's upper end, is therefore no sign that it's stable. In the other limit, if its carbon can also become graphite with no barrier, which may be too easy, the precursor alone first goes on depositing at 50 °C in rev-vdW-DF2. Only bare C atoms and chains become graphite, so any other fragments can jam the face, and delay that by over 100 K.", "rev-vdW-DF2": 0.0, "r²SCAN+rVV10": 0.0, "optB88-vdW": 0.0, "RPBE": 0.0}, {"member": "Cu(hfac)(cod)", "note": "As the precursor lands, a ligand already lets go of much of its hold on the metal, so its binding includes that, and its first barriers aren't those of the whole molecule. Whether a search finds such a form is partly chance, and can make similar precursors' binding differ by over 2 eV. The precursor's carbon has no sink in the model's main runs, so any that stays shuts the face, and limits the growth by assumption. A lack of deposition by the precursor alone, or a window's upper end, is therefore no sign that it's stable. In the other limit, if its carbon can also become graphite with no barrier, which may be too easy, the precursor alone first goes on depositing at 50 °C in rev-vdW-DF2. Only bare C atoms and chains become graphite, so any other fragments can jam the face, and delay that by over 100 K. Growth counts as self-limited at 150 to 200 °C in rev-vdW-DF2; 150 to 250 °C in r²SCAN+rVV10, though it's unlimited at a lower temperature. Only thresholds tell the two apart, so it may still rise in step with the dose.", "rev-vdW-DF2": 0.0, "r²SCAN+rVV10": 0.0, "optB88-vdW": 0.0, "RPBE": 0.0}, {"member": "Cu(hfac)(vtms)", "note": "At 50 to 100 °C in rev-vdW-DF2; 50 to 75 °C in optB88-vdW the deposit rises in step with the precursor's dose, though the precursor alone deposits almost nothing. That run has only the shared steps, and may crowd the precursor's own O, N or Si differently, so either result may be false. The precursor's carbon has no sink in the model's main runs, so any that stays shuts the face, and limits the growth by assumption. A lack of deposition by the precursor alone, or a window's upper end, is therefore no sign that it's stable. In the other limit, if its carbon can also become graphite with no barrier, which may be too easy, the precursor alone still stops up to 650 °C in rev-vdW-DF2. Other residues, or fragments that don't reach bare C, can still shut the face, so that is no sign of stability either. At 200 °C in rev-vdW-DF2 growth counts as unlimited only because it's over 30 atoms a nm². It may be saturated, since one layer of Si or B can reduce about 40. Growth counts as self-limited at 225 to 250 °C in r²SCAN+rVV10; 200 °C in optB88-vdW, though it's unlimited at a lower temperature. Only thresholds tell the two apart, so it may still rise in step with the dose.", "rev-vdW-DF2": 0.0, "r²SCAN+rVV10": 0.0, "optB88-vdW": 0.0, "RPBE": 0.0}, {"member": "Cu(hfac)2", "note": "With shared crowding, 0 K. As the precursor lands, a ligand already lets go of much of its hold on the metal, so its binding includes that, and its first barriers aren't those of the whole molecule. Whether a search finds such a form is partly chance, and can make similar precursors' binding differ by over 2 eV. The precursor's carbon has no sink in the model's main runs, so any that stays shuts the face, and limits the growth by assumption. A lack of deposition by the precursor alone, or a window's upper end, is therefore no sign that it's stable. In the other limit, if its carbon can also become graphite with no barrier, which may be too easy, the precursor alone still stops up to 650 °C in rev-vdW-DF2. Other residues, or fragments that don't reach bare C, can still shut the face, so that is no sign of stability either.", "rev-vdW-DF2": 75.0, "r²SCAN+rVV10": 50.0, "optB88-vdW": 75.0, "RPBE": 0.0}, {"member": "[Cu(Me-amd)]2", "note": "As the precursor lands, a ligand already lets go of much of its hold on the metal, so its binding includes that, and its first barriers aren't those of the whole molecule. Whether a search finds such a form is partly chance, and can make similar precursors' binding differ by over 2 eV. The precursor's carbon has no sink in the model's main runs, so any that stays shuts the face, and limits the growth by assumption. A lack of deposition by the precursor alone, or a window's upper end, is therefore no sign that it's stable. In the other limit, if its carbon can also become graphite with no barrier, which may be too easy, the precursor alone first goes on depositing at 125 °C in rev-vdW-DF2. Only bare C atoms and chains become graphite, so any other fragments can jam the face, and delay that by over 100 K.", "rev-vdW-DF2": 0.0, "r²SCAN+rVV10": 0.0, "optB88-vdW": 0.0, "RPBE": 0.0}, {"member": "[Cu(iPr-amd)]2", "note": "As the precursor lands, a ligand already lets go of much of its hold on the metal, so its binding includes that, and its first barriers aren't those of the whole molecule. Whether a search finds such a form is partly chance, and can make similar precursors' binding differ by over 2 eV. The precursor's carbon has no sink in the model's main runs, so any that stays shuts the face, and limits the growth by assumption. A lack of deposition by the precursor alone, or a window's upper end, is therefore no sign that it's stable. In the other limit, if its carbon can also become graphite with no barrier, which may be too easy, the precursor alone first goes on depositing at 50 °C in rev-vdW-DF2. Only bare C atoms and chains become graphite, so any other fragments can jam the face, and delay that by over 100 K.", "rev-vdW-DF2": 0.0, "r²SCAN+rVV10": 0.0, "optB88-vdW": 0.0, "RPBE": 0.0}, {"member": "[CuCl]3", "note": "With shared crowding, 25 K. At 225 °C rev-vdW-DF2 favours solid C after SiH(CH3)3, by 1.18 eV an atom. The model keeps such atoms on top, for another dose to remove, so a real film may be less pure, or that solid. For this halide the functionals may err downhill. rev-vdW-DF2's enthalpy of 1/4 [CuCl]4(g) → Cu(s) + 1/2 Cl2(g) at 25 °C is 0.72 eV, 28% under ωB97M-V's 1.00 (which uses the metal's measured sublimation), and optB88-vdW's is near it. So their growth, above all by the precursor alone, may be false or begin too cold. In rev-vdW-DF2 CuCl's dose is over 10,000 times its vapour pressure at 50 °C, so it would probably just condense there. The model doesn't let it, so any growth there may be false. At 400 °C in rev-vdW-DF2; 350 to 400 °C in r²SCAN+rVV10; 400 °C in optB88-vdW growth counts as unlimited only because it's over 30 atoms a nm². It may be saturated, since one layer of Si or B can reduce about 70.", "rev-vdW-DF2": 350.0, "r²SCAN+rVV10": 175.0, "optB88-vdW": 350.0, "RPBE": 0.0}, {"member": "[CuI]3", "note": "With shared crowding, 0 K. At 225 °C rev-vdW-DF2 favours solid C after SiH(CH3)3, by 1.21 eV an atom. The model keeps such atoms on top, for another dose to remove, so a real film may be less pure, or that solid. For this halide the functionals may err downhill. rev-vdW-DF2's enthalpy of 1/4 [CuI]4(g) → Cu(s) + 1/2 I2(g) at 25 °C is 0.16 eV, 62% under ωB97M-V's 0.42 (which uses the metal's measured sublimation), and optB88-vdW's is near it. So their growth, above all by the precursor alone, may be false or begin too cold. In rev-vdW-DF2 CuI's dose is over 10,000 times its vapour pressure at 50 to 175 °C, so it would probably just condense there. The model doesn't let it, so any growth there may be false.", "rev-vdW-DF2": 275.0, "r²SCAN+rVV10": 0.0, "optB88-vdW": 325.0, "RPBE": 0.0}], "agreement": {"margin": 25.0, "all methods but RPBE": {"on_each_member's_sign": {"agree": 2, "disagree": 0, "too_close_to_tell": 8}, "on_each_pair's_order": {"agree": 13, "disagree": 2, "too_close_to_tell": 30}}, "all methods": {"on_each_member's_sign": {"agree": 0, "disagree": 0, "too_close_to_tell": 10}, "on_each_pair's_order": {"agree": 0, "disagree": 2, "too_close_to_tell": 43}}, "r²SCAN+rVV10 against rev-vdW-DF2": {"on_each_member's_sign": {"agree": 2, "disagree": 0, "too_close_to_tell": 8}, "on_each_pair's_order": {"agree": 14, "disagree": 1, "too_close_to_tell": 30}, "mean_difference": -52.5, "mean_absolute_difference_as_percent_of_the_mean_size": 74.2, "mean_absolute_difference_in_changes_between_members_as_percent_of_their_mean_size": 77.1}, "optB88-vdW against rev-vdW-DF2": {"on_each_member's_sign": {"agree": 4, "disagree": 0, "too_close_to_tell": 6}, "on_each_pair's_order": {"agree": 27, "disagree": 0, "too_close_to_tell": 18}, "mean_difference": 17.5, "mean_absolute_difference_as_percent_of_the_mean_size": 22.6, "mean_absolute_difference_in_changes_between_members_as_percent_of_their_mean_size": 22.5}, "RPBE against rev-vdW-DF2": {"on_each_member's_sign": {"agree": 0, "disagree": 0, "too_close_to_tell": 10}, "on_each_pair's_order": {"agree": 0, "disagree": 0, "too_close_to_tell": 45}, "mean_difference": -77.5, "mean_absolute_difference_as_percent_of_the_mean_size": 100.0, "mean_absolute_difference_in_changes_between_members_as_percent_of_their_mean_size": 100.0}}}]}